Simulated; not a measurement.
{"formula": "SrLa2Y", "space_group": "R3m", "property": "relaxed structure and formation energy", "method": {"name": "r²SCAN", "program": "dft", "known_error": "On alloys and other crystals with few anions or none in our tests, it missed measured formation enthalpies by 0.05 eV per atom and volumes by 1.5% on average. Its competing phases and elements may have used any of our builds. Put on one zero, their energies agreed within 0.13 meV per atom in nine of ten, but about one magnetic run in fifty ended in another state."}, "notes": ["A learned potential took the relaxation's first steps, and DFT finished it. No distortion of lower symmetry was looked for, except any that an order of spins or orbitals brings, so the crystal may be unstable against one.", "The hull is built from a list of measured and predicted phases of these elements, in the same method. Most of those were relaxed by a learned potential and then loosely by DFT, which in a few left the potential's cell as it was.", "In our tests the cohesive energies of 22 transition metals missed by 0.4 eV per atom on average, and a compound carries its elements' errors in proportion.", "The states at the Fermi level are averaged over about 0.1 eV.", "A label such as La1 counts that element's sites, in the structure's order.", "Our list of phases has no other structure of this formula, so none was compared.", "r²SCAN can give a metal moments that are too large, or that the real one lacks, and can choose the wrong order."], "caution": "Some of these results are doubtful; see the notes after them.", "values": {"formation_energy_eV_per_atom": 0.084, "energy_above_hull_meV_per_atom": 84, "cohesive_energy_eV_per_atom": 3.36, "band_gap_eV": 0.0, "states_at_fermi_level_per_eV_per_atom": 0.92, "unenhanced_sommerfeld_coefficient_mJ_per_K2_per_mol_of_atoms": 2.18, "density_g_per_cm3": 4.62, "volume_Å3_per_atom": 40.81, "magnetic_order": "ferromagnetic", "kind_of_order_is_decided_in_this_method": false, "net_moment_μB_per_formula_unit": 0.51, "dimensions_of_bonding": 3, "is_polar": true, "nearest_neighbours_Å": {"La–Y": 3.67, "Sr–Sr": 3.85}, "neighbours": {"Sr": "6 Sr at 3.85 Å and 6 La (3 at 4.01 and 3 at 4.17 Å) [anticuboctahedron]", "La1": "3 Y at 3.67 Å, 6 La at 3.85 Å and 3 Sr at 4.17 Å [anticuboctahedron]", "La2": "3 Y at 3.68 Å, 6 La at 3.85 Å and 3 Sr at 4.01 Å [cuboctahedron]", "Y": "6 La (3 at 3.67 and 3 at 3.68 Å) and 6 Y at 3.85 Å [cuboctahedron]"}, "lowest_mixture_of_other_formulas": [{"formula": "La", "share_of_atoms": 0.5}, {"formula": "Sr", "share_of_atoms": 0.25}, {"formula": "Y", "share_of_atoms": 0.25}], "energy_above_that_mixture_meV_per_atom": 84}, "structure": {"cell": {"a": 3.851, "c": 38.131}, "sites": [["Sr", "3a", 0, 0, 0], ["La", "3a", 0, 0, 0.2409], ["La", "3a", 0, 0, 0.4209], ["Y", "3a", 0, 0, 0.831]], "relaxed_in": "r²SCAN", "before_relaxation": {"source": "a calculated one from the Alexandria database", "space_group": "R3m", "cell": {"a": 3.783, "c": 37.774}, "sites": [["Sr", "3a", 0, 0, 0], ["La", "3a", 0, 0, 0.2427], ["La", "3a", 0, 0, 0.423], ["Y", "3a", 0, 0, 0.833]]}}, "notes_on_the_results": {"notes": ["The formation energy is relative to fcc Sr (ferromagnetic in r²SCAN, unlike the real metal; the moments lower that metal by about 8 meV per Sr atom), double hcp La and hcp Y (ferromagnetic in r²SCAN, unlike the real metal; the moments lower that metal by about 40 meV per Y atom).", "The magnetic order is undecided, since the lowest states are too close to rank with confidence."]}, "run_times": {"relaxation_and_ground_state": ["The learned potential PET-MAD, first guess at the structure, which DFT may not use (4 atoms): 11 s on 4 vCPUs (AMD EPYC).", "r²SCAN single point, 7 runs: from 7 s (4 atoms, 289 k-points, light settings) to 77 s (8 atoms, 169 k-points, spin-polarised, light settings) on 4 vCPUs (Intel Xeon), summing to 3.8 min.", "r²SCAN single point, 4 runs (spin-polarised, light settings): from 45 s (4 atoms, 1,600 k-points) to 21 min (16 atoms, 400 k-points) on 16 vCPUs (Intel Xeon), summing to 26 min.", "r²SCAN relaxation (4 atoms, 256 k-points, spin-polarised, 6 steps): 90 s on 4 vCPUs (Intel Xeon).", "r²SCAN relaxation, 7 runs (spin-polarised): from 39 s (8 atoms, 169 k-points, 5 steps) to 31 min (16 atoms, 80 k-points, 12 steps) on 16 vCPUs (Intel Xeon), summing to 64 min.", "r²SCAN single point with band energies (4 atoms, 1,600 k-points, bands at 160 k-points, spin-polarised): 77 s on 16 vCPUs (Intel Xeon).", "Together these used 25 vCPU-hours."]}}